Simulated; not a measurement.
{"formula": "Na2PdS2", "space_group": "Cmc2_1", "property": "pair of antisites", "of": {"defect": "Na and Pd on each other's sites", "charge": 0}, "method": {"name": "r²SCAN supercell, relaxed in a fixed cell", "program": "dft", "known_error": "It wasn't checked against measurement; in our tests larger cells changed it by up to 0.52 eV, and may change it by more where the two atoms aren't neighbours or leave their sites."}, "notes": ["Two nearby atoms of unlike elements, from among Na and Pd, were exchanged in a supercell of 60 atoms that repeats every 10.3 Å, and all atoms were relaxed in the fixed cell.", "Only the neutral defect was calculated, though in a crystal with a gap a charged one may cost less.", "An element's sites are numbered in the order in which the structure lists them.", "The remaining notes are on the crystal's structure and ground state.", "The gap in r²SCAN is typically 20 to 30% too narrow, by our tests."], "values": {"energy_to_exchange_two_nearby_atoms_eV": 2.04}, "structure": {"cell": {"a": 3.552, "b": 10.323, "c": 10.87}, "sites": [["Na", "4a", 0, 0.068, 0], ["Na", "4a", 0, 0.3268, 0.2103], ["Pd", "4a", 0, 0.366, 0.8742], ["S", "4a", 0, 0.046, 0.2574], ["S", "4a", 0, 0.2202, 0.4932]], "relaxed_in": "r²SCAN", "starting_structure": "a calculated one from the Materials Project"}, "ground_state": {"method": "r²SCAN", "program": "dft", "energy_above_hull_meV_per_atom": 0, "magnetic_order": "none"}, "notes_on_the_results": {"notes": ["The cheapest pair is Na1–Pd (3.06 Å), whose exchange takes 2.04 eV.", "The mean distance to the atoms that were nearest to each site goes from 2.92 to 2.77 Å with Pd on Na1's site (1 Pd, 1 Na and 5 S, which end at 2.40 to 3.44 Å) and from 2.37 to 2.64 Å with Na on Pd's site (4 S). Those atoms are each site's nearest before the swap, and needn't be so afterwards. The distances that shorten by 0.4 Å or more, to under 3.6 Å, are 2 Pd–S from 2.93 to 2.41 Å and 1 S–S from 3.98 to 3.37 Å. One S atom moves by 0.8 Å.", "The crystal's gap in r²SCAN is 1.19 eV, and the swap leaves no level deep in it, and no free electrons or holes. Its empty levels lie down to about 0.2 eV under the conduction band.", "A learned potential (PET-OMat) gave DFT its first guesses. It also pushed the atoms around this pair to look for other minima, and the lowest that it reached in that way led DFT to a higher form. Also relaxed: Na1–Pd (3.06 Å) from a pushed guess, 0.02 eV higher; Na2–Pd (3.21 Å) from its first guess, 0.33 eV higher; Na2–Pd (3.67 Å), 0.36 eV higher; Na1–Pd (3.37 Å), 0.40 eV higher; Na2–Pd (3.64 Å) from its first guess, 0.54 eV higher; Na2–Pd (3.64 Å) from a pushed guess, 0.68 eV higher; Na2–Pd (3.21 Å) from a pushed guess, 0.77 eV higher.", "The remaining notes are on the crystal's structure and ground state.", "An estimate puts this formula's other structure higher. It rests on a stored DFT result in the DFT code's r²SCAN+rVV10, shifted by a fit to the scale of the DFT code's r²SCAN. Only the shift depends on a structure that a learned potential relaxed."]}, "run_times": {"this_property": ["The learned potential PET-OMat, relaxations of a supercell with an antisite pair (60 atoms, 5 defect positions): 48 s on 16 vCPUs (AMD EPYC).", "r²SCAN relaxation in a fixed cell, 10 runs (60 atoms, 4 k-points): from 13 s to 54 s (both of those: 5 steps) on 16 vCPUs, summing to 5.4 min.", "r²SCAN single point, 20 runs (60 atoms): from 19 s (4 k-points, spin-polarised) to 1.7 min (3×3×3 k-mesh) on 16 vCPUs, summing to 13 min.", "r²SCAN single point, 2 runs (10 atoms): 11 s (24 k-points) and 23 s (162 k-points) on 4 vCPUs (Intel Xeon).", "Together these used 5.2 vCPU-hours.", "Its runs, timed or not, include those on the perfect crystal."]}}